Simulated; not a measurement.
{"property": "binding of a point defect to a dislocation", "host": "Si", "host_structure": "diamond-cubic", "dislocation": "Frank partial of interstitial type", "burgers_vector": "1/3⟨111⟩, 3.14 Å long", "line": "⟨110⟩", "fault_plane": "{111}", "form": "5/7 ring, with every atom fourfold (rings as seen along the line)", "defect": "Rh in place of Si", "series": ["Substitutes for Si, and its vacancy, at the Frank partial of interstitial type in Si, by defect", "Rh in place of Si at the dislocations of Si, by dislocation", "Substitutional Rh at the Frank partial of interstitial type in diamond-cubic elements, by host"], "definition": "The defect's energy in the perfect crystal less that at its best place found at the core, each over the same cell without it, so that a positive value means attraction. The defect is defined by the atoms added and removed, and may take any shape. The main value has the Fermi level at the middle of each method's own gap, and on each side the charge that HSE06 makes stable there, among those found. The cores' own bands keep their filling.", "cell": "A periodic cell of 624 atoms, 15.4 Å long along the line, has two straight dislocations of opposite sign, joined by a ribbon of extrinsic stacking fault. Each lies 19 Å from the nearest other, and the cell was strained to cancel its mean stress, except along the line. One dislocation takes the defect.", "method": "Plane-wave PAW DFT in our DFT code, at 0 K, with no vibrations or spin–orbit coupling. Every run has a cutoff of 330 eV (the middle of its fade, and below the program's default for many elements) and Gaussian smearing of 0.01 eV. r²SCAN relaxed the structures, at its own lattice. The values in HSE06 and a dielectric-dependent r²SCAN hybrid (8.5% exact exchange, which is 1/ε∞ in r²SCAN) are single points on those. Each supercell's energy follows our DFT code's search for lower electronic states, magnetic ones included. The reference is a perfect supercell of 576 atoms with the same length along the line. Forces are under 0.02 eV/Å, at the k-point (¼, ¼, ¼). Charged cells have Kumagai and Oba's correction, with r²SCAN's static permittivity (a mean of 11.7), and the two cells are aligned by the potential at the atoms farthest from the cores. A charge counts only where our own test finds its carriers bound to the defect, and not spread through the cell or along a core. A carrier that only a hybrid's own relaxation would trap is missed.", "search": "At the core the learned potential PET-MAD made 66 relaxations, from unlike sites and from random leaps. At each charge of the main search another learned potential relaxed 46 starts. DFT relaxed 10 structures: the lowest of those and some sites picked for their strain or bonding, and at other charges its own lowest. The perfect crystal was searched likewise, with 3 in DFT.", "known_errors": "This kind of calculation missed its small check against measurements. In Si, r²SCAN binds neutral O 44% and neutral B 90% more strongly than measured, and neutral Au 53% more weakly, though measurements average over sites. A weaker check of sites, mostly against images of nitride alloys, passed with 9 of 10: in eight cases in GaN, AlN and diamond (four from one experiment) r²SCAN puts the solute on the observed side of the core, as its size alone would, and in GaN it picks the dislocation that gathers more Al, but not the one that gathers more Mg. Binding energies in other hosts, and the charge levels, are unchecked. In 15 repeats, a cell with 1.8 times the atoms changed r²SCAN's binding by 0.025 eV (3%) on average, and by up to 0.08 eV (20%) for a charged dopant in GaAs. In 5, a longer line changed it by 0.016 eV (1%) on average. In 29 random cases, two searches from different seeds, one twice as wide and neither with exchanges of atoms, gave main values within 0.05 eV in 25. For a vacancy and an interstitial in SiC they differed by 0.6 and 0.7 eV (19 and 66%). In 6 cases the energy at some charge differed by over 0.1 eV, so the other charges and the levels are less sure. On 67 bindings in 14 semiconductors, r²SCAN in VASP differed by 0.024 eV (2%) on average, and at most by 0.18 eV (43%), for Cu in InP. That leaves out five in which VASP ended in another spin state, and those in which it gave no value. In 58 tests of r²SCAN, PBEsol and RPBE on small cells, these settings gave forces within 0.5% of those at 600 eV with the default cores.", "charge": {"at_the_core": 0, "in_the_perfect_crystal": 1}, "binding_energy_eV": {"r²SCAN": 1.25, "HSE06": 1.44, "dielectric-dependent r²SCAN hybrid": 1.34}, "agreement": "All find attraction. They span 0.19 eV, or 14% of their mean size.", "by_charge": {"+1": {"r²SCAN at the core": "5 Si at 2.26–2.63 Å, 0.0 μB", "r²SCAN in the perfect crystal": "4 Si at 2.33 Å, 0.0 μB", "binding_eV": {"r²SCAN": 1.07, "HSE06": 1.24}}, "0": {"r²SCAN at the core": "5 Si at 2.26–2.68 Å, 1.0 μB", "r²SCAN in the perfect crystal": "4 Si at 2.31–2.33 Å, 1.0 μB", "binding_eV": {"r²SCAN": 1.29, "HSE06": 1.45}}, "−1": {"r²SCAN at the core": "6 Si at 2.33–2.83 Å, 0.0 μB", "r²SCAN in the perfect crystal": "4 Si at 2.29–2.30 Å, 0.0 μB", "binding_eV": {"r²SCAN": 1.52, "HSE06": 1.56}}}, "charge_levels": {"about": "Transitions between the charges that count, in eV above the perfect crystal's valence edge, so with no shallow, hydrogen-like ones. HSE06 has only the charges that r²SCAN makes stable in or near its gap, at the core or in the crystal. The core's are given only within the window in which the clean core stays neutral, as judged by the clean array's bands and by opening a bond to trap two carriers.", "r²SCAN": {"crystal's_gap": 0.77, "in_the_perfect_crystal": {"+1/0": 0.43, "0/−1": 0.72}, "window": [0.16, 0.42], "at_the_core": {"+1/0": 0.21}, "binding_eV_with_the_Fermi_level_at_the_window's_ends": [1.07, 1.28]}, "HSE06": {"crystal's_gap": 1.15, "in_the_perfect_crystal": {"+1/0": 0.59, "0/−1": 0.88}, "window": [0.19, 0.8], "at_the_core": {"+1/0": 0.38, "0/−1": 0.77}, "binding_eV_with_the_Fermi_level_at_the_window's_ends": [1.24, 1.48]}}, "by_place": {"about": "r²SCAN's binding at each unlike place that it relaxed, with the charge 0 there and in the perfect crystal. It leaves out 1 where the defect didn't hold that charge or the other dislocation changed, which may be lower.", "columns": ["x from the core's middle (Å)", "y", "the clean site's volume (% over the crystal's)", "nearest atoms", "binding (eV)"], "rows": [[0.2, 0.8, -3.9, "5 Si at 2.26–2.68 Å", 1.29], [-0.4, -0.3, -2.9, "6 Si at 2.36–2.72 Å", 1.1], [2.8, 1.4, -11.9, "6 Si at 2.27–2.82 Å", 0.43], [8.2, 10.2, 0.0, "4 Si at 2.29–2.35 Å", 0.1, "between the dislocations"]]}, "structures_in_r²SCAN": {"about": "Of the main states. Atoms are given in Å from the guest, with z along the line, and at the core y normal to {111}. The crystal's nearest neighbours are 2.36 Å apart. A Löwdin charge depends on its basis, and suits only a comparison of the two places.", "clean_core": {"period_ang": 3.85, "in_7.70_ang_of_line": {"rings_of_3_4_5_or_7_atoms": {"5": 4, "7": 6}, "atoms_without_their_four_usual_neighbours": {}}, "shortest_and_longest_bonds_ang": {"Si–Si": [2.26, 2.54]}, "least_and_greatest_bond_angle_deg": [86, 133]}, "at_the_core": {"ang_from_the_core's_middle": 0.9, "side": "level with its middle", "clean_site's_Voronoi_volume_percent_over_the_crystal's": -3.9, "clean_site's_neighbours": {"Si": 4}, "electron's_potential_energy_at_the_clean_site_over_the_far_atoms'_eV": 0.23, "nearest_atoms": "5 Si at 2.26–2.68 Å", "ang_off_its_site": 0.52, "host_atoms_that_moved_over_0.3_bonds": 0, "Lowdin_charge_e": 0.2, "moment_added_to_the_cell_muB": 1.0, "guest's_Hirshfeld_moment_muB": 0.17, "atoms": ["Rh 0.00 0.00 0.00", "Si 0.13 -1.08 1.99", "Si 0.47 2.26 0.44", "Si 2.34 -0.02 0.23", "Si -0.11 -1.35 -2.00", "Si -1.85 -1.81 0.68", "Si -0.83 2.75 -1.48", "Si -3.14 -0.96 -1.19", "Si 2.72 -2.30 0.26", "Si -2.97 1.53 -1.39", "Si 1.62 -2.91 -1.70", "Si -0.85 2.87 2.32", "Si 0.44 0.03 -3.80", "Si 1.63 -2.89 2.22", "Si 3.59 0.64 -1.63", "Si 0.61 0.14 3.97", "Si -2.94 -0.96 2.67", "Si -2.92 1.55 2.47", "Si 0.32 2.34 -3.48", "Si -2.09 -2.07 -3.02"]}, "in_the_perfect_crystal": {"nearest_atoms": "4 Si at 2.33 Å", "ang_off_its_site": 0.0, "host_atoms_that_moved_over_0.3_bonds": 0, "Lowdin_charge_e": 0.17, "moment_added_to_the_cell_muB": 0.0, "charge_correction_eV": 0.06, "atoms": ["Rh 0.00 0.00 0.00", "Si -2.19 -0.78 0.00", "Si 0.00 2.33 0.00", "Si 1.10 -0.78 1.90", "Si 1.10 -0.78 -1.90", "Si -1.11 3.12 1.93", "Si -3.32 0.01 1.93", "Si -1.12 3.12 -1.93", "Si 2.23 3.12 0.00", "Si -0.01 0.01 3.84", "Si 3.33 0.01 1.91", "Si -3.32 0.01 -1.93", "Si 3.33 0.01 -1.91", "Si -2.20 -3.15 0.00", "Si 1.10 -3.15 1.91", "Si -0.01 0.01 -3.84", "Si 1.10 -3.15 -1.91"]}}, "run_times": ["r²SCAN relaxation of the host alone in the dipole's cell, with a search for lower electronic states, in our DFT code (624 atoms): 403 s on 32 vCPUs (AMD EPYC).", "a search of a defect's sites and shapes, with the learned potential PET-MAD, 2 runs (576 to 624 atoms): 221 to 317 s each on 16 vCPUs (AMD EPYC, Intel Xeon).", "r²SCAN relaxation of the defect in the dipole's cell, with a search for lower electronic states, in our DFT code, 10 runs (624 atoms): 985 to 2,190 s each on 32 vCPUs (AMD EPYC, Intel Xeon).", "relaxations with a learned potential, and not DFT, 6 runs (576 to 624 atoms): 4 to 14 s each on one shared H100.", "HSE06 single point of the defect in the dipole's cell, with a search for lower electronic states, in our DFT code, 3 runs (624 atoms): 58 to 64 s each on one H200.", "HSE06 single point of the host alone in the dipole's cell, with a search for lower electronic states, in our DFT code (624 atoms): 51 s on one H200.", "r²SCAN relaxation of carriers that the clean core traps, in the dipole's cell, with a search for lower electronic states, in our DFT code, 2 runs (624 atoms): 420 to 443 s each on 32 vCPUs (AMD EPYC).", "dielectric-dependent r²SCAN hybrid single point of the defect in the dipole's cell, with a search for lower electronic states, in our DFT code (624 atoms): 82 s on one H200.", "dielectric-dependent r²SCAN hybrid single point of the host alone in the dipole's cell, with a search for lower electronic states, in our DFT code (624 atoms): 70 s on one H100.", "r²SCAN relaxation of the host alone in the perfect supercell, with a search for lower electronic states, in our DFT code (576 atoms): 321 s on 32 vCPUs (AMD EPYC).", "r²SCAN relaxation of the defect in the perfect supercell, with a search for lower electronic states, in our DFT code, 3 runs (576 atoms): 690 to 1,535 s each on 32 vCPUs (AMD EPYC, Intel Xeon).", "HSE06 single point of the defect in the perfect supercell, with a search for lower electronic states, in our DFT code, 3 runs (576 atoms): 50 to 73 s each on one H200.", "HSE06 single point of the host alone in the perfect supercell, with a search for lower electronic states, in our DFT code (576 atoms): 47 s on one H100.", "dielectric-dependent r²SCAN hybrid single point of the defect in the perfect supercell, with a search for lower electronic states, in our DFT code (576 atoms): 66 s on one H200.", "dielectric-dependent r²SCAN hybrid single point of the host alone in the perfect supercell, with a search for lower electronic states, in our DFT code (576 atoms): 56 s on one H200."]}